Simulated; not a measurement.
{"formula": "Cs4Sb2O5", "space_group": "Cm", "property": "Pockels effect", "method": {"name": "r²SCAN perturbation theory for χ⁽²⁾, the Raman tensors and the Born charges, and r²SCAN+rVV10 finite displacements for the vibrations at Γ, in a clamped cell at 0 K and at low optical frequency", "program": "The DFT code, with our own scripts for combining those by Veithen, Gonze and Ghosez's formula", "known_error": "The error of these figures isn't known, since our tests against measurement counted no such run."}, "notes": ["The values leave out spin–orbit coupling.", "The remaining notes are on the crystal's structure and ground state.", "A real form can lie above another if it is made at high pressure or temperature. DFT can also misrank two forms, as r²SCAN puts rutile above anatase, and hcp Co above bcc.", "The gap in r²SCAN+rVV10 is typically 20 to 30% too narrow, by our tests."], "caution": "Some of these results are doubtful; see the notes after them.", "structure": {"cell": {"a": 10.508, "b": 6.895, "c": 8.115, "beta": 99.52}, "sites": [["Cs", "2a", 0, 0, 0], ["Cs", "2a", 0.0089, 0, 0.5127], ["Cs", "2a", 0.3316, 0, 0.3497], ["Cs", "2a", 0.6623, 0, 0.6506], ["Sb", "2a", 0.3585, 0, 0.8399], ["Sb", "2a", 0.6562, 0, 0.1825], ["O", "2a", 0.5419, 0, 0.9602], ["O", "4b", 0.0861, 0.2854, 0.287], ["O", "4b", 0.378, 0.2131, 0.6957]], "relaxed_in": "r²SCAN+rVV10", "starting_structure": "a calculated one from the Materials Project"}, "values": {"largest_r_pm_per_V": null, "largest_n3r_pm_per_V": null, "largest_n3r_over_the_permittivity_along_the_field_pm_per_V": null}, "ground_state": {"method": "r²SCAN+rVV10", "program": "dft", "energy_above_hull_meV_per_atom": 11, "magnetic_order": "none"}, "notes_on_the_results": {"notes": ["This run failed a check, so its figures are only in these notes, as calculated, and aren't given as values. The polar vibrations' springs are so weak, above all that of the one at 22 cm⁻¹, that an error of 0.06 eV/Å² in the force constants could change the result by more than a quarter. That vibration's kinetic energy is 74% O and 26% Cs.", "The electrons' response keeps r²SCAN's own gap, which is about 3.1 eV on its k-mesh, though a mesh can miss the band edges. The cell is clamped, as above its acoustic resonances, so the part that a piezoelectric strain adds is left out.", "r in pm/V, with its electrons' and its ions' parts in brackets, and x along a, y along b and z normal to both: r₆₂ = −4.26 (−0.03, −4.23), r₄₂ = +2.68 (+0.41, +2.26), r₁₁ = +1.41 (+0.10, +1.31), r₁₃ = +1.27 (−0.12, +1.39), r₃₁ = +0.90 (+0.24, +0.66), r₂₃ = +0.76 (+0.42, +0.33), and the other independent entries are smaller.", "The largest coefficient for any polarisation of the light and direction of the field is 5.10 pm/V, for light polarised at θ = 69° from z and φ = 131° from x, and a field at θ = 83° from z and φ = 84° from x. The clamped permittivity along that field is 10.3.", "Of that coefficient, taken as positive, the electrons give +0.26 pm/V and the ions +4.84. The ions' largest part comes from the vibration at 22 cm⁻¹ (+4.48 pm/V, with its kinetic energy 74% on O and 26% on Cs). With the force constants stiffer by an assumed error of 0.06 eV/Å², the largest r would be about 2.28 pm/V. With them as much softer, it could change far more.", "The electrons' refractive index n at low frequency is 1.765 for light polarised at θ = 67° from z and φ = 180° from x; 1.793 along b; 1.824 at θ = 23° from z and φ = 0° from x (x lies along a, and z is normal to a and b). A field E changes the refractive index n by −n³rE/2.", "The product n³r reaches 28.7 pm/V, for about the same light and field as r.", "The ratio of n³r to the clamped permittivity along the field reaches 2.78 pm/V, for about the same light and field as r.", "The remaining notes are on the crystal's structure and ground state.", "The crystal lies 11 meV per atom above another structure of this formula, one built by analogy with a form of Rb₄Sb₂O₅, in space group Pnma."]}, "run_times": {"this_property": ["r²SCAN DFPT Raman tensors and χ⁽²⁾ with their ground state (11 atoms, 18 k-points, 48-point k-mesh for the density and further k-points of its own for the field's response): 2.6 min on 16 vCPUs (Intel Xeon).", "r²SCAN+rVV10 finite-difference Γ-point phonons with their ground state (11 atoms, 36 k-points): 83 s on 16 vCPUs (AMD EPYC).", "r²SCAN DFPT permittivity and Born charges with their ground state (11 atoms, 36 k-points, further k-points of its own for the field's response): 15 s on 16 vCPUs (AMD EPYC).", "Together these used 67 vCPU-minutes."]}}